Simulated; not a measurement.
{"formula": "Mg(XeF2)2(AsF6)2", "space_group": "Pbam", "property": "orbital make-up of the electronic states", "method": {"name": "r²SCAN+rVV10, with Löwdin's projections of the states", "program": "our DFT code", "known_error": "In our tests on 61 crystals, our DFT code and VASP agreed within 0.05 eV on a centre and 1 point on a share nine times in ten, but another choice of orbitals often changes a share by 10 to 60% of itself, and typically moves a centre by 0.1 eV, or by 0.3 for an early metal's d and 0.7 for a metal's p."}, "notes": ["Our DFT code projects the states on free atoms' orbitals, made orthogonal by Löwdin's method, and our own script averages over energy, so counts and shares are approximate.", "A shell's centre is the mean energy of the middle 80% of its filled states, over all its element's atoms, and its marks are the means around their 10% and 90% points. Its count includes its share of the bonds, so a formally empty shell has one too.", "What a shell has below the lowest energy that is counted, as in the 2s bands of N, O and F, is left out, so its count can be short.", "Energies are from the valence-band top, and states are counted down to −12 eV, or −17 for As 4s. A shell may have gaps between its marks, so its centre is a mean and needn't be a level. Weight in a distant band can pull a mark far out, and the centre too.", "The shares of the highest filled and the lowest empty state are means over any states that are degenerate with them. Those within 0.3 eV can differ, since a flatter band nearby can outweigh that state.", "The rest of the states lies in shells that aren't named, such as most elements' outer s, or in no orbital, as between the atoms. Most metals' empty p shells aren't projected on, so their neighbours' counts and shares take in part of that weight.", "These states are calculated without spin–orbit coupling, which would split Xe 5p.", "The remaining notes are on the crystal's structure and ground state.", "The gap of a halide in r²SCAN+rVV10 is typically 25 to 35% too narrow, by our tests.", "With spin–orbit coupling a gap in r²SCAN+rVV10 is usually too narrow, so it needn't be nearer the real one than the gap without."], "caution": "The crystal's structure or ground state is in some doubt; see the notes after the results.", "structure": {"cell": {"a": 9.13, "b": 13.553, "c": 5.37}, "sites": [["Mg", "2a", 0, 0, 0], ["As", "4h", 0.2328, 0.075, 0.5], ["Xe", "4g", 0.1362, 0.3362, 0], ["F", "4g", -0.0419, 0.2569, 0], ["F", "4g", 0.1731, 0.9198, 0], ["F", "4h", 0.2421, 0.2013, 0.5], ["F", "4h", 0.2945, 0.4494, 0.5], ["F", "8i", 0.0909, 0.0851, 0.2694], ["F", "8i", 0.1388, 0.5657, 0.2681]], "relaxed_in": "r²SCAN+rVV10", "starting_structure": "a measured one from the Crystallography Open Database"}, "values": {"filled_shells": {"As 4s": {"electrons_per_atom": 0.6, "centre_eV": -9.6, "lower_mark_eV": -9.7, "upper_mark_eV": -9.5}, "As 4p": {"electrons_per_atom": 0.9, "centre_eV": -5.8, "lower_mark_eV": -6.2, "upper_mark_eV": -4.6}, "Xe 5p": {"electrons_per_atom": 4.6, "centre_eV": -1.85, "lower_mark_eV": -5.3, "upper_mark_eV": -0.1}, "F 2p": {"electrons_per_atom": 5.6, "centre_eV": -2.85, "lower_mark_eV": -5.7, "upper_mark_eV": -1.3}}, "shares_within_0.3_eV_of_the_valence_band_top_percent": {"Xe 5p": 56, "F 2p": 44, "the rest": 1}, "shares_within_0.3_eV_of_the_conduction_band_bottom_percent": {"Xe 5p": 60, "F 2p": 31, "As 4s": 1, "the rest": 8}, "shares_of_the_highest_filled_state_percent": {"Xe 5p": 54, "F 2p": 45, "the rest": 1}, "shares_of_the_lowest_empty_state_percent": {"Xe 5p": 59, "F 2p": 30, "As 4s": 1, "the rest": 10}}, "ground_state": {"method": "r²SCAN+rVV10", "program": "our DFT code", "energy_above_hull_meV_per_atom": 0, "magnetic_order": "none"}, "notes_on_the_results": {"notes": ["The remaining notes are on the crystal's structure and ground state.", "The crystal's relaxation moved far from the starting structure.", "Its volume ends 8% smaller and its cell's b ends 11% shorter than in the measured structure from which it began. The calculation leaves out thermal and zero-point expansion.", "The ground state's band edges weren't searched for again with spin–orbit coupling, so its gap with that may be too wide."]}, "run_times": {"this_property": ["Our DFT code, r²SCAN+rVV10 single point with density of states (42 atoms, 45 k-points, 264-point k-mesh for the density of states): 95 s on 16 vCPUs (AMD EPYC)."]}}